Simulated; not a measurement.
{"formula": "CsNa2SbS4", "space_group": "I-42m", "property": "refractive index and optical absorption", "method": {"name": "r²SCAN+rVV10 by independent particles, moved to HSE06's gap, without excitons, local fields, phonons or spin–orbit coupling", "program": "dft", "known_error": "In our tests on 54 crystals with direct gaps over 1.2 eV, it missed the refractive index measured below the gap by 3% on average, while Abbe numbers were about a quarter too high, and absorption near the edge was often only half the measured."}, "notes": ["If p, d or f levels of Sb form a band edge, spin–orbit coupling mixes them, which can brighten a weak or forbidden transition, though not one that parity forbids, and can shrink the spread between polarisations.", "The onsets share the error of HSE06's gap. In our tests on 150 semiconductors to which it gave 1 to 4 eV, HSE06 missed the measured gap by 0.3 eV on average, and was up to about 1 eV too narrow in ionic ones.", "Coordinates of k are in the reciprocal axes of the conventional cell.", "The remaining notes are on the crystal's structure and ground state.", "The gap in r²SCAN+rVV10 is typically 20 to 30% too narrow, by our tests."], "values": {"refractive_index_at_long_wavelengths": 1.98, "electronic_permittivity": 3.92, "refractive_index_at_589_nm": 2.06, "refractive_index_at_589_nm_by_polarisation": {"across c": 2.07, "along c": 2.04}, "birefringence_at_long_wavelengths": 0.025, "birefringence_at_589_nm": 0.027, "abbe_number": 17, "onset_of_direct_absorption_at_1_per_μm_eV": 3.74, "onset_above_band_gap_eV": 0.18, "onset_of_direct_absorption_at_10_per_μm_eV": 3.97, "direct_absorption_at_589_nm_per_μm": 0, "efficiency_of_an_ideal_solar_cell_0.5_μm_thick_by_direct_absorption_percent": 0.4}, "structure": {"cell": {"a": 7.313, "c": 8.759}, "sites": [["Cs", "2a", 0, 0, 0], ["Na", "4d", 0, 0.5, 0.25], ["Sb", "2b", 0, 0, 0.5], ["S", "8i", 0.1873, 0.1873, 0.3497]], "relaxed_in": "r²SCAN+rVV10", "starting_structure": "a calculated one from the Alexandria database"}, "ground_state": {"method": "r²SCAN+rVV10", "program": "dft", "energy_above_hull_meV_per_atom": 3, "magnetic_order": "none"}, "notes_on_the_results": {"notes": ["Every transition is moved up by 0.79 eV, which makes the least direct gap 3.56 eV, as in HSE06. That is also its band gap.", "The transition across r²SCAN+rVV10's least direct gap, at the zone-boundary point k = (0, 0, 1), is forbidden or nearly so: its Kane energy 2|p|²/m is under 0.01 eV. The first transition at that point whose mean Kane energy is 1 eV or more lies 1.97 eV higher.", "Some polarisation reaches 1 per μm at 3.72 eV, and at 3.82 eV all of them do, a spread of 0.10 eV. By axis, it is first reached at 3.82 eV across c and 3.72 eV along c.", "Up to 11 eV, the mean ε₂, smoothed by 0.1 eV, has peaks of 3.4 at 4.4 eV, 10 at 6.8 eV and 6.2 at 8.5 eV."]}, "run_times": {"this_property": ["HSE06 single point with band energies (8 atoms, 75 k-points, bands at 5 k-points): 30 s on 16 vCPUs (Intel Xeon).", "r²SCAN+rVV10 single point with independent-particle optics (8 atoms, 4×4×4 k-mesh, 75 bands, k·p interpolation between the k-points): 35 s on 4 vCPUs (AMD EPYC).", "r²SCAN+rVV10 single point with independent-particle optics (8 atoms, 4×4×4 k-mesh, 1 k-point for the optics, 18 empty bands): 19 s on 4 vCPUs (AMD EPYC).", "Together these used 12 vCPU-minutes."]}}